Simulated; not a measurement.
{"material": "amorphous SiO₂/largely crystalline HfO₂ with an oxide layer of 75% Ge and 25% Pm", "family": "dipole layers between amorphous silica and largely crystalline hafnia", "design": {"dopant": "Ge", "codopant": "Pm", "share": 25}, "added_cations_1e14_per_cm2": {"Ge": 5.44, "Pm": 1.81}, "method": "Learned potentials made this structure. NEP89 quenched the two films, and PET-MAD relaxed them, and then, with every mass set to 25 u, melted the middle of the stack at 5000 K, held it at 3200 K for 4.5 ps, cooled it to 1400 K in 9 ps and then to 100 K, and relaxed it. r²SCAN in our DFT code at 500 eV (PAW, Γ point, dipole correction) then relaxed it for up to 12 steps, towards 0.12 eV/Å. Atoms tagged 0 stayed where the potentials put them, and those tagged 2 moved as one body. The undoped stacks' and crystalline oxides' values were calculated beforehand in our DFT code, with the same PAW files. A threshold shift is the vacuum step of a blank, which is the same stack with a layer of HfO₂, less this stack's. The learned potential is poor for open 4f shells, so it melted La in place of Pm, and only the DFT relaxation tells the two apart. There Pm is trivalent, with its 4f electrons held in the core, so their levels are left out of the gap.", "check_against_measurements": "This method missed its check: for six elements, differences between mean shifts were 0.32 V off, where 0.25 was allowed and predicting no change gives 0.44. That supports a large change's direction, and not its size. The other quantities are unchecked. No measured shift was compared for Ge. No measured shift was compared for Pm.", "limits": "There is no silicon channel, gate metal or fixed charge, and the layer was put at the interface by hand. The potentials have no explicit long-range electrostatics. PET-MAD's energies favour large dipoles more than r²SCAN's do, so it probably exaggerates differences between layers. The slab's free faces can set its gap. The melt's height is fixed by an assumed volume for each oxide, which the added thickness mostly repeats.", "note": "This is one small glass. Its step scatters from glass to glass by 0.6 to 1.2 V, depending on the layer, so only the mean of many is a prediction. A state's shares are as our DFT code divides it among the atoms, and another division would give other shares.", "caution": "Some of these results are doubtful; see the notes after them.", "zero_of_the_shifts": "The blank only adds HfO₂ to HfO₂, which should shift nothing, yet its vacuum step lies 0.26 ± 0.05 V from that of the stack with no layer, for an unknown cause. So the zero of these shifts is unsure by about that much, and those from the blank were mostly more negative than the measured ones. This layer's mean shift is negative from the blank and positive from the stack with no layer, so the calculation doesn't show which way it moves a threshold.", "threshold_shift_of_all_cells_V": {"mean": -0.128, "standard_error": 0.075, "cells": 126, "mean_from_the_stack_with_no_layer": 0.147}, "r2SCAN": {"vacuum_step_hafnia_less_silica_eV": -1.913, "slab_gap_eV": 3.618, "highest_filled_state_shares": {"O": 0.94, "Si": 0.0, "Hf": 0.03, "Ge": 0.02, "Pm": 0.0}, "lowest_empty_state_shares": {"O": 0.55, "Si": 0.02, "Hf": 0.08, "Ge": 0.33, "Pm": 0.02}, "threshold_shift_V": 0.498, "largest_force_left_eV_per_angstrom": 1.32, "dopants": {"Ge": {"effective_coordination_number": 3.95, "oxygen_bond_angstrom": 1.757, "share_of_its_oxygens_on_Si": 0.43, "share_of_its_oxygens_on_Hf": 0.38}, "Pm": {"effective_coordination_number": 4.04, "oxygen_bond_angstrom": 2.28, "share_of_its_oxygens_on_Si": 0.25, "share_of_its_oxygens_on_Hf": 0.75}}, "Si_O_Si_bridges": 42, "oxygens_on_one_Si": 12, "O_O_bonds": 0}, "structure_from_the_learned_potentials": {"cell_angstrom": [10.5, 10.5, 29.0], "elements": "O O O O O Si Si O Si Si Si O Si Si O O O Si O Si Si O O Si Si Si O O O O O Si O O O O O O O O Si O O O Si O O O O O O O O Si O O O Si Si O Si Si Si O Si O Si O O O O O Hf O O O Hf O Hf O O O O O O O Hf O O O Hf Hf O O O O Hf O O O O O O Hf Hf O Hf O Hf O O Hf O O Hf Hf O O Hf O Hf O Hf O Hf O Hf O O Hf O Hf O O Hf O O O O O O O Hf Hf O O O O Ge Ge O O O O O O O Ge Ge O Ge Ge O O Pm O Pm", "tags": "10101100000011110010110100110001001100111010000101011100101101001011011021122222121211221221222121211111111222211122211221121112221212122121121111111111111111111111111", "positions_angstrom": [[1.232, 8.6, 11.416], [6.463, 9.793, 5.122], [7.759, 5.396, 12.222], [7.145, 3.904, 5.503], [2.629, 6.494, 12.274], [9.457, 0.781, 8.939], [5.062, 9.721, 5.96], [4.737, 3.018, 6.046], [2.286, 0.317, 6.04], [1.471, 7.931, 7.309], [6.609, 5.971, 8.396], [3.157, 4.156, 7.776], [1.16, 7.239, 12.368], [9.292, 4.998, 11.763], [1.371, 8.183, 8.905], [1.237, 0.55, 18.868], [5.326, 6.929, 8.021], [5.747, 4.28, 6.238], [4.608, 9.412, 11.587], [3.699, 2.698, 7.236], [1.279, 9.402, 9.977], [2.712, 5.053, 10.192], [3.79, 0.089, 5.404], [3.341, 5.158, 11.7], [8.681, 3.822, 6.071], [6.807, 9.943, 8.39], [10.354, 10.177, 9.737], [4.45, 9.157, 15.226], [4.597, 8.189, 5.851], [6.177, 4.528, 7.789], [0.676, 4.201, 8.415], [3.42, 1.428, 9.631], [8.748, 3.639, 7.691], [8.982, 10.395, 5.183], [1.039, 7.576, 13.956], [6.786, 5.863, 9.947], [1.889, 9.407, 6.752], [8.011, 6.479, 7.675], [9.773, 2.21, 9.612], [7.819, 0.596, 8.972], [2.163, 4.05, 9.057], [4.516, 2.015, 8.455], [4.975, 5.24, 11.754], [9.978, 0.842, 7.399], [9.97, 1.032, 5.784], [5.452, 10.163, 7.5], [8.366, 7.775, 5.36], [2.244, 2.544, 9.673], [2.732, 6.909, 7.057], [2.553, 10.487, 9.746], [0.962, 0.732, 5.176], [2.812, 1.004, 13.152], [4.403, 1.541, 10.907], [5.568, 10.235, 14.796], [9.45, 2.54, 5.424], [2.49, 1.681, 6.914], [6.23, 7.495, 11.884], [7.912, 9.303, 5.701], [6.161, 8.977, 11.27], [6.372, 9.047, 9.661], [9.066, 6.73, 6.415], [6.415, 5.956, 11.499], [4.341, 6.862, 6.711], [4.889, 5.607, 5.806], [10.03, 3.42, 14.172], [9.337, 5.275, 5.733], [9.726, 3.692, 8.981], [7.385, 9.808, 11.94], [0.046, 7.358, 6.745], [10.45, 6.161, 11.97], [9.277, 4.675, 10.174], [7.828, 9.237, 7.335], [9.602, 9.592, 22.338], [4.029, 8.095, 18.009], [3.566, 3.025, 15.219], [0.215, 0.843, 22.058], [6.934, 7.842, 23.429], [5.783, 2.592, 23.868], [4.343, 2.591, 22.348], [2.974, 9.584, 23.81], [6.72, 9.66, 20.217], [0.53, 6.093, 23.874], [1.682, 2.811, 19.581], [5.783, 6.096, 23.868], [5.582, 1.066, 15.723], [9.457, 2.519, 20.233], [6.935, 4.343, 23.434], [2.973, 6.087, 23.822], [3.835, 9.601, 20.159], [0.216, 4.341, 22.061], [9.6, 2.593, 22.34], [2.825, 7.623, 19.588], [2.937, 0.841, 21.863], [5.463, 4.341, 22.052], [2.974, 2.583, 23.827], [6.898, 5.351, 19.018], [9.601, 6.093, 22.337], [4.164, 2.694, 20.276], [0.531, 2.59, 23.878], [9.488, 0.185, 13.647], [6.688, 0.526, 18.127], [8.868, 7.892, 13.501], [9.297, 7.936, 18.242], [0.376, 2.406, 18.04], [0.208, 6.439, 18.446], [6.608, 8.004, 18.309], [10.289, 9.792, 18.012], [5.464, 7.839, 22.042], [4.346, 6.089, 22.347], [2.94, 7.829, 21.862], [8.222, 2.596, 23.806], [8.019, 8.022, 19.746], [2.253, 6.068, 18.172], [4.195, 5.828, 20.157], [1.683, 7.838, 23.447], [1.681, 4.338, 23.454], [8.191, 4.342, 21.849], [9.496, 9.635, 16.141], [5.458, 3.999, 19.299], [8.19, 0.847, 21.849], [6.931, 0.843, 23.431], [9.187, 6.206, 20.182], [2.9, 1.081, 19.742], [8.222, 9.593, 23.798], [2.505, 4.628, 19.747], [1.332, 6.146, 20.308], [7.976, 0.942, 19.753], [2.938, 4.33, 21.87], [0.532, 9.59, 23.875], [4.348, 9.589, 22.34], [7.925, 6.47, 15.911], [1.683, 0.839, 23.449], [0.961, 2.657, 14.149], [0.219, 7.843, 22.053], [8.502, 4.291, 19.753], [5.783, 9.592, 23.861], [8.223, 6.096, 23.801], [3.796, 4.088, 18.095], [8.193, 7.84, 21.846], [4.204, 0.867, 18.167], [6.959, 2.771, 19.864], [5.461, 0.843, 22.046], [9.639, 6.819, 14.993], [5.352, 9.514, 18.725], [2.933, 3.841, 12.538], [9.964, 4.415, 18.372], [6.032, 3.298, 17.434], [9.207, 2.377, 15.172], [8.214, 9.469, 13.46], [3.048, 4.214, 16.448], [9.59, 3.637, 12.608], [3.719, 5.705, 15.8], [1.475, 3.645, 16.895], [7.022, 9.516, 14.772], [0.457, 6.984, 16.505], [10.032, 4.916, 14.742], [0.672, 0.927, 16.497], [2.637, 2.652, 13.769], [9.855, 0.68, 15.304], [9.225, 1.09, 18.167], [5.61, 1.645, 17.29], [4.234, 0.48, 12.263], [1.249, 8.428, 18.734], [9.289, 9.694, 20.056], [6.072, 6.348, 16.801], [5.491, 0.593, 13.412], [2.62, 7.74, 15.827]]}, "structure_after_r2SCAN": {"cell_angstrom": [10.5, 10.5, 29.0], "elements": "O O O O O Si Si O Si Si Si O Si Si O O O Si O Si Si O O Si Si Si O O O O O Si O O O O O O O O Si O O O Si O O O O O O O O Si O O O Si Si O Si Si Si O Si O Si O O O O O Hf O O O Hf O Hf O O O O O O O Hf O O O Hf Hf O O O O Hf O O O O O O Hf Hf O Hf O Hf O O Hf O O Hf Hf O O Hf O Hf O Hf O Hf O Hf O O Hf O Hf O O Hf O O O O O O O Hf Hf O O O O Ge Ge O O O O O O O Ge Ge O Ge Ge O O Pm O Pm", "tags": "10101100000011110010110100110001001100111010000101011100101101001011011021122222121211221221222121211111111222211122211221121112221212122121121111111111111111111111111", "positions_angstrom": [[1.326, 8.779, 11.405], [6.463, 9.793, 5.122], [7.804, 5.642, 12.193], [7.145, 3.904, 5.503], [2.618, 6.6, 12.221], [9.457, 0.831, 8.938], [5.062, 9.721, 5.96], [4.737, 3.018, 6.046], [2.286, 0.317, 6.04], [1.471, 7.931, 7.309], [6.609, 5.971, 8.396], [3.157, 4.156, 7.776], [1.207, 7.428, 12.337], [9.318, 5.273, 11.645], [1.379, 8.227, 8.903], [0.958, 1.563, 18.891], [5.326, 6.929, 8.021], [5.747, 4.28, 6.238], [4.591, 9.614, 11.802], [3.699, 2.698, 7.236], [1.323, 9.485, 9.935], [2.741, 5.084, 10.186], [3.79, 0.089, 5.404], [3.352, 5.272, 11.694], [8.681, 3.822, 6.071], [6.807, 9.943, 8.39], [10.396, 10.255, 9.723], [4.428, 9.15, 15.035], [4.597, 8.189, 5.851], [6.177, 4.528, 7.789], [0.676, 4.201, 8.415], [3.438, 1.477, 9.644], [8.748, 3.639, 7.691], [8.982, 10.395, 5.183], [1.065, 7.807, 13.906], [6.754, 5.967, 9.953], [1.889, 9.407, 6.752], [8.011, 6.479, 7.675], [9.73, 2.267, 9.634], [7.829, 0.595, 8.968], [2.167, 4.077, 9.059], [4.516, 2.015, 8.455], [4.986, 5.379, 11.778], [9.978, 0.842, 7.399], [9.97, 1.032, 5.784], [5.452, 10.163, 7.5], [8.366, 7.775, 5.36], [2.251, 2.577, 9.684], [2.732, 6.909, 7.057], [2.615, 10.534, 9.71], [0.962, 0.732, 5.176], [2.809, 1.202, 13.293], [4.393, 1.668, 10.947], [5.419, 10.404, 14.827], [9.45, 2.54, 5.424], [2.49, 1.681, 6.914], [6.21, 7.662, 11.909], [7.912, 9.303, 5.701], [6.096, 9.152, 11.326], [6.284, 9.164, 9.715], [9.066, 6.73, 6.415], [6.408, 6.124, 11.501], [4.341, 6.862, 6.711], [4.889, 5.607, 5.806], [10.056, 3.822, 14.059], [9.337, 5.275, 5.733], [9.716, 3.74, 8.979], [7.246, 10.089, 11.987], [0.046, 7.358, 6.745], [10.432, 6.466, 11.84], [9.264, 4.832, 10.082], [7.828, 9.237, 7.335], [9.344, 10.648, 22.252], [3.723, 9.086, 17.886], [3.5, 3.331, 15.334], [-0.043, 1.898, 21.972], [6.675, 8.897, 23.343], [5.524, 3.648, 23.782], [4.085, 3.646, 22.262], [2.716, 10.639, 23.724], [6.441, 10.621, 20.054], [0.272, 7.148, 23.788], [1.432, 3.846, 19.532], [5.524, 7.151, 23.782], [5.205, 0.836, 16.156], [9.195, 3.56, 20.168], [6.676, 5.398, 23.348], [2.715, 7.142, 23.736], [3.605, 10.618, 20.047], [-0.043, 5.396, 21.975], [9.341, 3.648, 22.254], [2.599, 8.649, 19.524], [2.679, 1.896, 21.777], [5.204, 5.396, 21.966], [2.716, 3.638, 23.741], [6.632, 6.259, 18.758], [9.343, 7.148, 22.251], [3.936, 3.77, 20.182], [0.272, 3.645, 23.792], [9.275, 0.627, 13.734], [6.357, 1.65, 18.132], [8.907, 8.321, 13.445], [9.043, 8.864, 18.19], [0.118, 3.346, 18.045], [-0.046, 7.412, 18.405], [6.361, 8.98, 18.108], [10.029, 10.739, 18.028], [5.206, 8.894, 21.956], [4.087, 7.144, 22.261], [2.682, 8.884, 21.776], [7.963, 3.652, 23.72], [7.727, 9.014, 19.633], [2.028, 7.031, 18.05], [3.91, 6.944, 20.074], [1.424, 8.893, 23.361], [1.422, 5.393, 23.368], [7.932, 5.398, 21.763], [8.806, 10.609, 16.388], [5.274, 4.839, 18.92], [7.932, 1.902, 21.763], [6.673, 1.898, 23.345], [8.901, 7.205, 20.107], [2.652, 2.129, 19.678], [7.963, 10.648, 23.712], [2.332, 5.64, 19.67], [1.102, 7.146, 20.2], [7.704, 1.953, 19.66], [2.68, 5.386, 21.784], [0.273, 10.646, 23.789], [4.089, 10.644, 22.254], [7.911, 6.868, 15.768], [1.424, 1.894, 23.363], [0.903, 2.917, 14.144], [-0.04, 8.898, 21.967], [8.233, 5.312, 19.638], [5.524, 10.648, 23.775], [7.964, 7.152, 23.715], [3.461, 4.913, 17.991], [7.934, 8.896, 21.76], [3.838, 1.888, 18.053], [6.726, 3.78, 19.717], [5.202, 1.898, 21.96], [9.631, 7.15, 14.878], [5.092, 10.483, 18.539], [2.978, 3.962, 12.564], [9.773, 5.379, 18.315], [5.668, 4.069, 17.053], [9.001, 2.993, 15.001], [8.14, 9.829, 13.481], [2.888, 4.748, 16.312], [9.702, 3.944, 12.483], [3.507, 6.219, 15.627], [1.253, 4.299, 16.685], [6.865, 9.638, 14.763], [0.181, 7.764, 16.418], [10.205, 5.312, 14.587], [0.389, 1.541, 16.475], [2.592, 2.864, 13.856], [9.498, 1.33, 15.364], [8.969, 2.136, 18.122], [5.207, 2.423, 17.022], [4.236, 0.718, 12.375], [0.983, 9.374, 18.625], [9.013, 10.693, 19.975], [6.082, 7.598, 16.311], [5.425, 1.003, 13.622], [2.423, 8.141, 15.929]]}, "notes_on_the_results": {"known_limit": "Where our DFT code holds a lanthanide's 4f shell in the core, it uses pslibrary's PAW files with an added f projector. That projector was set by agreement with VASP, so a repeat in VASP isn't wholly independent. "}, "run_times": ["melt and quench of 2 cells with the learned potential PET-MAD, 64 runs (167 atoms): 2,065 to 4,726 s each on 4 vCPUs (AMD EPYC, Intel Xeon).", "r²SCAN relaxation in our DFT code, 127 runs (167 atoms): 105 to 1,175 s each on 16 vCPUs (AMD EPYC, Intel Xeon).", "HSE06 single point in our DFT code, 4 runs (167 atoms): 451 to 855 s each on 16 vCPUs (AMD EPYC)."]}